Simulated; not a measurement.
{"formula": "CaGe3", "space_group": "I4/mmm", "property": "shifts of the vibrations at Γ with pressure", "method": {"name": "harmonic modes at Γ, from force constants by perturbation theory in r²SCAN, in cells with 2% less and more volume, with the shape and atoms relaxed", "program": "The DFT code, with our own scripts for the modes and their slopes", "known_error": "In our only test on a metal, Sb, the slope was nearly twice the measured one, while in 14 insulators without moments, half of 62 measured slopes, all under 10 cm⁻¹ per GPa, were met within 0.4."}, "notes": ["A Grüneisen parameter is −d ln ν/d ln V, and a slope is that times the frequency over the bulk modulus, both at zero pressure and 0 K.", "Under 50 cm⁻¹ neither a Grüneisen parameter nor a slope counts as a value, since a small error in the forces can change them much.", "In our tests, two codes' Grüneisen parameters differed by up to 0.15 for lines above 170 cm⁻¹, and mostly by up to 0.4 for those from 90 to 150, and none under 90 was compared. For a line near 90 cm⁻¹ that pressure softens fast, they were −5.9 and −4.4.", "In our tests on 20 non-magnetic metals in r²SCAN, 1.5 times the k-points along each axis changed the highest line's Grüneisen parameter by 3% or less in 18, and by 10 and 14% in the other two.", "The k-points can move a metal's low modes far: in our tests a denser mesh raised one by half in one metal, and made a large imaginary one real in another."], "caution": "Some of these results are doubtful; see the notes after them.", "values": {"highest_mode_slope_cm-1_per_GPa": 6.5, "highest_mode_gruneisen_parameter": 1.56, "least_gruneisen_parameter_of_modes_from_50_cm-1": -1.2, "modes": [{"frequency_cm-1": 25, "symmetry": "A2u", "allowed_in": "infrared", "gruneisen_parameter": null, "slope_cm-1_per_GPa": null, "kinetic_energy_and_motion": "Ge 95%; stretches Ge–Ge"}, {"frequency_cm-1": 54, "symmetry": "B2g", "allowed_in": "Raman", "gruneisen_parameter": 0.8, "slope_cm-1_per_GPa": 0.8, "kinetic_energy_and_motion": "Ge 100%"}, {"frequency_cm-1": 58, "symmetry": "B1u", "allowed_in": "neither Raman nor infrared", "gruneisen_parameter": 2.8, "slope_cm-1_per_GPa": 3.0, "kinetic_energy_and_motion": "Ge 100%"}, {"frequency_cm-1": 73, "symmetry": "Eg", "allowed_in": "Raman", "gruneisen_parameter": 0.9, "slope_cm-1_per_GPa": 1.3, "kinetic_energy_and_motion": "Ge 92%"}, {"frequency_cm-1": 84, "symmetry": "Eu", "allowed_in": "infrared", "gruneisen_parameter": 1.9, "slope_cm-1_per_GPa": 2.9, "kinetic_energy_and_motion": "Ge 93%"}, {"frequency_cm-1": 85, "symmetry": "Eg", "allowed_in": "Raman", "gruneisen_parameter": 2.9, "slope_cm-1_per_GPa": 4.5, "kinetic_energy_and_motion": "Ge 92%"}, {"frequency_cm-1": 86, "symmetry": "A2g", "allowed_in": "neither Raman nor infrared", "gruneisen_parameter": 1.7, "slope_cm-1_per_GPa": 2.8, "kinetic_energy_and_motion": "Ge 100%"}, {"frequency_cm-1": 100, "symmetry": "B2u", "allowed_in": "neither Raman nor infrared", "gruneisen_parameter": 4.0, "slope_cm-1_per_GPa": 7.5, "kinetic_energy_and_motion": "Ge 100%; stretches Ge–Ge"}, {"frequency_cm-1": 104, "symmetry": "A2u", "allowed_in": "infrared", "gruneisen_parameter": 1.7, "slope_cm-1_per_GPa": 3.3, "kinetic_energy_and_motion": "Ge 93%"}, {"frequency_cm-1": 108, "symmetry": "Eg", "allowed_in": "Raman", "gruneisen_parameter": 2.5, "slope_cm-1_per_GPa": 5.1, "kinetic_energy_and_motion": "Ge 74%, Ca 26%"}, {"frequency_cm-1": 115, "symmetry": "Eu", "allowed_in": "infrared", "gruneisen_parameter": 1.6, "slope_cm-1_per_GPa": 3.5, "kinetic_energy_and_motion": "Ge 75%, Ca 25%; stretches Ge–Ge"}, {"frequency_cm-1": 116, "symmetry": "B1u", "allowed_in": "neither Raman nor infrared", "gruneisen_parameter": 1.6, "slope_cm-1_per_GPa": 3.5, "kinetic_energy_and_motion": "Ge 100%"}, {"frequency_cm-1": 117, "symmetry": "A1u", "allowed_in": "neither Raman nor infrared", "gruneisen_parameter": 1.6, "slope_cm-1_per_GPa": 3.5, "kinetic_energy_and_motion": "Ge 100%"}, {"frequency_cm-1": 118, "symmetry": "B2g", "allowed_in": "Raman", "gruneisen_parameter": -0.9, "slope_cm-1_per_GPa": -1.9, "kinetic_energy_and_motion": "Ge 100%; stretches Ge–Ge"}, {"frequency_cm-1": 122, "symmetry": "A1g", "allowed_in": "Raman", "gruneisen_parameter": 2.6, "slope_cm-1_per_GPa": 5.8, "kinetic_energy_and_motion": "Ge 82%, Ca 18%; stretches Ge–Ge"}, {"frequency_cm-1": 125, "symmetry": "B2u", "allowed_in": "neither Raman nor infrared", "gruneisen_parameter": 1.5, "slope_cm-1_per_GPa": 3.5, "kinetic_energy_and_motion": "Ge 100%"}, {"frequency_cm-1": 126, "symmetry": "Eg", "allowed_in": "Raman", "gruneisen_parameter": 2.6, "slope_cm-1_per_GPa": 6.1, "kinetic_energy_and_motion": "Ca 61%, Ge 39%"}, {"frequency_cm-1": 135, "symmetry": "Eu", "allowed_in": "infrared", "gruneisen_parameter": 1.4, "slope_cm-1_per_GPa": 3.4, "kinetic_energy_and_motion": "Ge 65%, Ca 35%; stretches Ge–Ge"}, {"frequency_cm-1": 136, "symmetry": "B1g", "allowed_in": "Raman", "gruneisen_parameter": 2.2, "slope_cm-1_per_GPa": 5.4, "kinetic_energy_and_motion": "Ge 88%; stretches Ge–Ge"}, {"frequency_cm-1": 139, "symmetry": "Eu", "allowed_in": "infrared", "gruneisen_parameter": 2.3, "slope_cm-1_per_GPa": 5.8, "kinetic_energy_and_motion": "Ca 57%, Ge 43%"}, {"frequency_cm-1": 143, "symmetry": "Eg", "allowed_in": "Raman", "gruneisen_parameter": 1.7, "slope_cm-1_per_GPa": 4.5, "kinetic_energy_and_motion": "Ge 77%, Ca 23%"}, {"frequency_cm-1": 147, "symmetry": "A2g", "allowed_in": "neither Raman nor infrared", "gruneisen_parameter": 1.5, "slope_cm-1_per_GPa": 4.0, "kinetic_energy_and_motion": "Ge 100%; stretches Ge–Ge"}, {"frequency_cm-1": 150, "symmetry": "A1g", "allowed_in": "Raman", "gruneisen_parameter": -1.2, "slope_cm-1_per_GPa": -3.3, "kinetic_energy_and_motion": "Ge 83%, Ca 17%; stretches Ge–Ge"}, {"frequency_cm-1": 166, "symmetry": "A2u", "allowed_in": "infrared", "gruneisen_parameter": 2.7, "slope_cm-1_per_GPa": 8.4, "kinetic_energy_and_motion": "Ca 91%"}, {"frequency_cm-1": 183, "symmetry": "Eu", "allowed_in": "infrared", "gruneisen_parameter": 2.21, "slope_cm-1_per_GPa": 7.5, "kinetic_energy_and_motion": "Ca 57%, Ge 43%"}, {"frequency_cm-1": 183, "symmetry": "B1g", "allowed_in": "Raman", "gruneisen_parameter": 1.34, "slope_cm-1_per_GPa": 4.5, "kinetic_energy_and_motion": "Ge 72%, Ca 28%"}, {"frequency_cm-1": 185, "symmetry": "Eg", "allowed_in": "Raman", "gruneisen_parameter": 2.14, "slope_cm-1_per_GPa": 7.3, "kinetic_energy_and_motion": "Ca 74%, Ge 26%"}, {"frequency_cm-1": 194, "symmetry": "A1g", "allowed_in": "Raman", "gruneisen_parameter": 0.53, "slope_cm-1_per_GPa": 1.9, "kinetic_energy_and_motion": "Ge 87%; stretches Ge–Ge"}, {"frequency_cm-1": 204, "symmetry": "B2g", "allowed_in": "Raman", "gruneisen_parameter": 0.49, "slope_cm-1_per_GPa": 1.8, "kinetic_energy_and_motion": "Ge 100%; stretches Ge–Ge"}, {"frequency_cm-1": 205, "symmetry": "A1g", "allowed_in": "Raman", "gruneisen_parameter": 2.12, "slope_cm-1_per_GPa": 8.1, "kinetic_energy_and_motion": "Ca 52%, Ge 48%"}, {"frequency_cm-1": 205, "symmetry": "Eu", "allowed_in": "infrared", "gruneisen_parameter": 0.4, "slope_cm-1_per_GPa": 1.5, "kinetic_energy_and_motion": "Ge 96%; stretches Ge–Ge"}, {"frequency_cm-1": 218, "symmetry": "A2u", "allowed_in": "infrared", "gruneisen_parameter": 1.75, "slope_cm-1_per_GPa": 7.1, "kinetic_energy_and_motion": "Ca 81%, Ge 19%"}, {"frequency_cm-1": 224, "symmetry": "B1g", "allowed_in": "Raman", "gruneisen_parameter": 1.56, "slope_cm-1_per_GPa": 6.5, "kinetic_energy_and_motion": "Ca 59%, Ge 41%"}], "bulk_modulus_GPa": 54, "percent_change_of_axes_for_1_percent_of_volume": {"a": 0.34, "c": 0.33}}, "structure": {"cell": {"a": 7.673, "c": 11.296}, "sites": [["Ca", "4d", 0, 0.5, 0.25], ["Ca", "4e", 0, 0, 0.1671], ["Ge", "8i", 0.3337, 0, 0], ["Ge", "16m", 0.1822, 0.1822, 0.3862]], "relaxed_in": "r²SCAN", "starting_structure": "a calculated one from the Materials Project"}, "ground_state": {"method": "r²SCAN", "program": "dft", "energy_above_hull_meV_per_atom": 164, "magnetic_order": "none"}, "notes_on_the_results": {"notes": ["In frozen waves, with the same functional and other k-points, the mode nearest to the one at 25 cm⁻¹ lies at 45, so that frequency is doubtful.", "The line at 25 cm⁻¹ would turn imaginary within the range of volume, so its slope holds only close to the relaxed crystal.", "If it's really a metal, free electrons largely hide the infrared lines.", "A separate calculation of its harmonic spectrum, by frozen waves, found no imaginary mode at its own wavevectors.", "The remaining notes are on the crystal's structure and ground state.", "Learned potentials relaxed some other structures of this formula and put them higher, and DFT didn't calculate them, so one may still be lower."]}, "run_times": {"this_property": ["r²SCAN relaxation in a fixed cell, 5 runs (16 atoms, 7×7×7 k-mesh): from 10 s (1 step) to 23 s (4 steps) on 16 vCPUs, summing to 83 s.", "r²SCAN DFPT Γ-point phonons with their ground state, 3 runs (16 atoms, 7×7×7 k-mesh): 28 to 47 min each on 16 vCPUs, summing to 1.8 h.", "Together these used 29 vCPU-hours."]}}